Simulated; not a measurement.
{"formula": "Ag2WO4", "space_group": "Pnnm", "property": "point defect", "of": {"defect": "Ag vacancy", "site": ["Ag", "4e", 0, 0, 0.2818]}, "method": {"name": "r²SCAN supercell at one k-point, searched from several starting structures in PBEsol, corrected for its size, and set against HSE06's band edges", "program": "VASP 6.6.1, with our DFT code for the band edges and the permittivity, and pydefect 0.10.1 for the correction", "known_error": "This sort of defect wasn't checked systematically, but donors' levels deeper than 0.1 eV were 0.4 eV from measured ones on average, and anion vacancies' 0.6 eV, and localised holes were up to 0.8 eV too deep; formation energies were 0.5 eV off for Schottky and Frenkel pairs, nearly all in halides, and a like calculation of neutral oxygen vacancies was 0.8 eV off."}, "notes": ["In such a compound of W, HSE06's gap may be too wide as well as too narrow, and the levels' depths err with it. The edges' error also passes into the formation energies of charged states, and of those with a shallow or localised carrier.", "The remaining notes are on the crystal's structure and ground state.", "r²SCAN puts Cu's and Ag's filled d levels too high, so such a compound's gap is typically 0.8 to 1.5 eV too narrow, and can close."], "caution": "Some of these results are doubtful; see the notes after them.", "values": {"host_band_gap_eV": 2.9, "stable_charges": [0, -1], "further_charges_may_be_stable": true, "transition_levels": [{"charges": "0/-1", "above_valence_band_eV": 0.48, "below_conduction_band_eV": 2.42, "kind": "hole localised at the defect"}], "formation_energy_with_fermi_level_at_valence_band_top_eV": {"0": 1.18, "-1": 1.66}, "formation_energy_with_fermi_level_in_mid_gap_eV": 0.21, "growth_for_these_energies": {"chemical_potentials_from_elements_at_0_K_eV": {"Ag": 0.0}, "in_equilibrium_with": ["elemental Ag", "solid Ag₂W₂O₇ from the Materials Project"]}, "unpaired_electrons": {"0": 1, "-1": 0}}, "structure": {"cell": {"a": 6.169, "b": 10.136, "c": 12.125}, "sites": [["Ag", "2a", 0, 0, 0], ["Ag", "2c", 0, 0.5, 0], ["Ag", "4e", 0, 0, 0.2818], ["Ag", "8h", 0.0117, 0.2456, 0.1491], ["W", "4f", 0, 0.5, 0.3558], ["W", "4g", 0.4858, 0.7262, 0], ["O", "4g", 0.2961, 0.3896, 0], ["O", "4g", 0.3391, 0.916, 0], ["O", "8h", 0.1655, 0.6535, 0.3896], ["O", "8h", 0.1823, 0.1748, 0.3867], ["O", "8h", 0.1857, 0.4228, 0.2637]], "relaxed_in": "r²SCAN", "starting_structure": "a calculated one from the Materials Project"}, "ground_state": {"method": "r²SCAN", "program": "our DFT code", "energy_above_hull_meV_per_atom": 0, "magnetic_order": "none"}, "notes_on_the_results": {"notes": ["Charges from +1 to −1 were calculated, in a supercell of 112 atoms whose images lie 11.9 Å apart. There, at one mean-value k-point, away from Γ, VASP relaxed 16 defect structures with PBEsol, and then, with r²SCAN, the best at each charge that the defect held. A relaxation stops, often at its first step in the second functional, once it is predicted to gain under 4 meV more in the first or 8 meV in the second, and that gain is counted. One that runs out of steps may have up to 50 meV left. The size correction (after Kumagai and Oba) uses a static permittivity taken as 13 to 24 by axis. In our DFT code's perturbation theory with r²SCAN a polar vibration is too near zero in frequency to fix the permittivity, and that vibration is taken as real and very soft. Of three sites it is on the one that is lowest at a charge of −1, by 0.15 and 0.24 eV in PBEsol. Its other charges were started only there, and on another site its levels may differ. Of the four sites that Ag has, only three were calculated.", "Aligned by the mean electrostatic potential, HSE06's valence-band top lies 0.76 eV below r²SCAN's, and its conduction-band bottom 0.32 eV above r²SCAN's, whose gap is 1.82 eV with the supercell's settings. These values leave out spin–orbit coupling, which narrows the ground state's gap by 0.06 eV. Unless it is said below, a deep level stays put while those edges move, so its depth changes by that edge's shift.", "At the level (0/−1) the hole is localised on a single Ag (one with 4 O neighbours). Its energy is taken from the orbital that it empties, in the distorted cell with that orbital filled, since r²SCAN would spread it out, and moves with the valence-band top from r²SCAN to HSE06. In our tests holes that spread this far over their neighbours came out 0.2 to 0.3 eV too deep in a cell of the usual size. It isn't known whether the defect can turn positive, since no starting structure put a second hole into the first one's distortion.", "At a charge of −1, its 4 nearest O (at first 2.16 to 2.45 Å away) move about 0.05 Å inwards. At a charge of 0 the defect has the localised hole. 51% of its orbital is on one Ag. The Ag's 4 bonds to O, of 2.15 to 2.49 Å, shorten by between 0.06 and 0.17 Å.", "By these energies the crystal can't form from O₂ at 1000 K and 1 bar (−1.10 eV for O), so the growth that needs the least of that gas is taken, whether or not it is the best.", "The following capture's numbers are only for information, and aren't settled, since the carrier is loosely trapped, and in GaN such a one's emission came out 0.8 eV too low. At a charge of 0 the defect can capture an electron from the conduction-band bottom, which frees 2.42 eV. The atoms then move, by 4.6 amu^½ Å in mass-weighted distance, and give 0.44 eV to phonons, so the emission peaks at 1.98 eV. Of that relaxation, 0.17 eV is the correction for the cell's size, mostly for the ions' polarisation beyond it. The motion and its forces are only those within the cell. By the forces that set off that motion, the phonons' mean energy is 66 meV, and so the Huang–Rhys factor is 6.7. That makes the band 0.40 eV wide at half its height in the cold, and 0.43 eV at 300 K. The two states' parabolas cross 2.2 eV up, which is the classical barrier to capture without light. Any error in HSE06's gap passes into these energies.", "Whether the perfect crystal traps a hole as deeply isn't known.", "With the Fermi level less than 1.24 eV below the conduction-band bottom its energy is below zero, so it would form until it had pushed the Fermi level back.", "The remaining notes are on the crystal's structure and ground state.", "The crystal's relaxation began in space group Pnn2 with 56 atoms in the primitive cell, and ended within 0.03 Å of the higher symmetry of space group Pnnm."]}, "run_times": {"this_property": ["Our DFT code, r²SCAN single point (56 atoms, 12 k-points): 41 s on 4 vCPUs (AMD EPYC).", "Our DFT code, r²SCAN single point (56 atoms, 48 k-points): 33 s on 16 vCPUs (AMD EPYC).", "Our DFT code, HSE06 single point with band energies (56 atoms, 8 k-points, bands at 3 k-points): 6.5 min on 32 vCPUs (AMD EPYC).", "Our DFT code, r²SCAN single point with band energies (56 atoms, 45 k-points, bands at 4 k-points): 31 s on 16 vCPUs (AMD EPYC).", "Our DFT code, r²SCAN DFPT Γ-point phonons, permittivity and Born charges with their ground state (56 atoms, 24 k-points, further k-points of its own for the field's response): 10 min on 16 vCPUs (AMD EPYC).", "Our DFT code, r²SCAN DFPT Γ-point phonons with their ground state (56 atoms, 90 k-points): 50 min on 16 vCPUs (Intel Xeon).", "pydefect, finite-size charge corrections, 18 runs: 2 to 4 s each on 4 vCPUs, summing to 46 s.", "Its runs, timed or not, include those on the perfect crystal, and any on an element, but not those behind its hull of competing phases."]}}